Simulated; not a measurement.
{"formula": "Ca9Sn3O2", "space_group": "P-3m1", "property": "electric field gradients and quadrupole couplings", "method": {"name": "r²SCAN", "program": "dft", "known_error": "In our tests on 74 crystals, 83 quadrupole couplings of various elements lay typically 10% from the measured ones, and within 25% four times in five, though small ones can be far off."}, "notes": ["The gradients are for atoms at rest. Vzz is the tensor's principal value of largest size. A coupling is the size of eQVzz/h, for the isotope's tabulated quadrupole moment Q (Stone, IAEA, INDC(NDS)-0833, 2021). A site's number counts its element's sites in the structure's order.", "Spin–orbit coupling is left out, which can move the gradients at and beside Sn. In our tests it moved some heavy elements' by next to nothing, and Bi's in Bi₂Se₃ by over half."], "caution": "The crystal's structure or ground state is in some doubt; see the notes after the results.", "values": {"sites": {"Ca1": {"Vzz_1e21_V_per_m2": -2.73, "asymmetry": 0.06, "isotope": "43Ca", "quadrupole_coupling_size_MHz": 2.69, "highest_NQR_line_MHz": 0.576}, "Ca2": {"Vzz_1e21_V_per_m2": -2.57, "asymmetry": 0.03, "isotope": "43Ca", "quadrupole_coupling_size_MHz": 2.54, "highest_NQR_line_MHz": 0.544}, "Sn1": {"Vzz_1e21_V_per_m2": 0.78, "asymmetry": 0.0}, "Sn2": {"Vzz_1e21_V_per_m2": -0.26, "asymmetry": 0.0}, "O": {"Vzz_1e21_V_per_m2": -0.015, "asymmetry": 0.0, "Vzz_axis": "along c", "isotope": "17O", "quadrupole_coupling_size_MHz": 0.0092, "highest_NQR_line_MHz": 0.0028}}}, "structure": {"cell": {"a": 6.902, "c": 8.457}, "sites": [["Ca", "3e", 0.5, 0, 0], ["Ca", "6i", 0.1707, 0.8293, 0.3274], ["Sn", "1a", 0, 0, 0], ["Sn", "2d", "1/3", "2/3", 0.667], ["O", "2d", "1/3", "2/3", 0.1637]], "relaxed_in": "r²SCAN", "starting_structure": "a calculated one from the Alexandria database"}, "ground_state": {"method": "r²SCAN", "program": "dft", "energy_above_hull_meV_per_atom": 20, "magnetic_order": "none"}, "notes_on_the_results": {"notes": ["By Löwdin's projections, O's p orbital along the axis of Vzz holds 1.69 electrons, and the two across it 1.69 each on average. These counts move charge from anions to cations, so they compare only between sites with like neighbours, and to about 0.03 electron. In our tests an imbalance of under 0.2 electron followed the gradient poorly.", "The remaining notes are on the crystal's structure and ground state.", "In r²SCAN, a gap as narrow as this crystal's is often half the real one, or less."]}, "run_times": {"this_property": ["r²SCAN single point with electric field gradients (14 atoms, 144 k-points): 13 s on 4 vCPUs (AMD EPYC).", "r²SCAN single point (14 atoms, 144 k-points): 16 s on 4 vCPUs (AMD EPYC).", "Together these used 1.9 vCPU-minutes."]}}